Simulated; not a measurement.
{"formula": "ScRuGa2", "space_group": "P2_1/m", "property": "electric field gradients and quadrupole couplings", "method": {"name": "r²SCAN", "program": "dft", "known_error": "In our tests on 74 crystals, 83 quadrupole couplings of various elements lay typically 10% from the measured ones, and within 25% four times in five, though small ones can be far off."}, "notes": ["The gradients are for atoms at rest. Vzz is the tensor's principal value of largest size. A coupling is the size of eQVzz/h, for the isotope's tabulated quadrupole moment Q (Stone, IAEA, INDC(NDS)-0833, 2021)."], "caution": "Some of these results are doubtful; see the notes after them.", "values": {"sites": {"Sc": {"Vzz_1e21_V_per_m2": -3.37, "asymmetry": 0.92, "isotope": "45Sc", "quadrupole_coupling_size_MHz": 17.9, "highest_NQR_line_MHz": 3.49}, "Ru": {"Vzz_1e21_V_per_m2": -4.58, "asymmetry": 0.12, "isotope": "101Ru", "quadrupole_coupling_size_MHz": 50.9, "highest_NQR_line_MHz": 15.2}, "Ga": {"Vzz_1e21_V_per_m2": -6.54, "asymmetry": 0.87, "Vzz_axis": "at 79° to its shortest bond (to Ga)", "isotope": "69Ga", "quadrupole_coupling_size_MHz": 27.0, "highest_NQR_line_MHz": 15.1}}}, "structure": {"cell": {"a": 4.375, "b": 6.071, "c": 5.165, "beta": 107.34}, "sites": [["Sc", "2e", 0.0541, 0.25, 0.1491], ["Ru", "2e", 0.8761, 0.25, 0.6028], ["Ga", "4f", 0.4149, 0.0451, 0.7318]], "relaxed_in": "r²SCAN", "starting_structure": "a calculated one from the Alexandria database"}, "ground_state": {"method": "r²SCAN", "program": "dft", "energy_above_hull_meV_per_atom": 24, "magnetic_order": "none"}, "notes_on_the_results": {"notes": ["By Löwdin's projections, Ga's p orbital along the axis of Vzz holds 0.89 electrons, and the two across it 0.74 each on average. These counts move charge from anions to cations, so they compare only between sites with like neighbours, and to about 0.03 electron. In our tests an imbalance of under 0.2 electron followed the gradient poorly.", "At Sc and Ru, a coarser mesh of k-points may change the gradient by up to a quarter, or by 0.04 × 10²¹ V/m² where it is small.", "Where the asymmetry is near 1, Vzz's sign and axis say little."]}, "run_times": {"this_property": ["r²SCAN single point with electric field gradients, 2 runs (8 atoms): 19 s (1,386 k-points) and 41 s (3,024 k-points) on 16 vCPUs (AMD EPYC).", "r²SCAN single point (8 atoms, 700 k-points): 15 s on 16 vCPUs (AMD EPYC).", "Together these used 20 vCPU-minutes."]}}